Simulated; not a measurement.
{"formula": "Ba5I2O12", "space_group": "Pnma", "property": "orbital make-up of the electronic states", "method": {"name": "r²SCAN, with Löwdin's projections of the states", "program": "our DFT code", "known_error": "In our tests on 61 crystals, our DFT code and VASP agreed within 0.05 eV on a centre and 1 point on a share nine times in ten, but another choice of orbitals often changes a share by 10 to 60% of itself, and typically moves a centre by 0.1 eV, or by 0.3 for an early metal's d and 0.7 for a metal's p."}, "notes": ["Our DFT code projects the states on free atoms' orbitals, made orthogonal by Löwdin's method, and our own script averages over energy, so counts and shares are approximate.", "A shell's centre is the mean energy of the middle 80% of its filled states, over all its element's atoms, and its marks are the means around their 10% and 90% points. Its count includes its share of the bonds, so a formally empty shell has one too.", "What a shell has below the lowest energy that is counted, as in the 2s bands of N, O and F, is left out, so its count can be short.", "Energies are from the valence-band top, and states are counted down to −12 eV, or −17 for Ba 5p. A shell may have gaps between its marks, so its centre is a mean and needn't be a level. Weight in a distant band can pull a mark far out, and the centre too.", "The shares of the highest filled and the lowest empty state are means over any states that are degenerate with them. Those within 0.3 eV can differ, since a flatter band nearby can outweigh that state.", "The empty d shell of Ba is projected on for the shares, and not for the counts.", "The d shell of Ba is wide enough to take in part of the neighbours' states, so its weight in the filled states can be too high.", "These states are calculated without spin–orbit coupling, which would split Ba 5p and I 5p.", "The remaining notes are on the crystal's structure and ground state.", "The gap in r²SCAN is typically 20 to 30% too narrow, by our tests."], "caution": "Some of these results are doubtful; see the notes after them.", "structure": {"cell": {"a": 19.851, "b": 5.904, "c": 10.619}, "sites": [["Ba", "4c", 0.0478, 0.25, 0.0885], ["Ba", "4c", 0.1403, 0.25, 0.3842], ["Ba", "4c", 0.1996, 0.25, 0.7413], ["Ba", "4c", 0.3421, 0.25, 0.4775], ["Ba", "4c", 0.4273, 0.25, 0.0929], ["I", "4c", 0.0135, 0.25, 0.7497], ["I", "4c", 0.2391, 0.25, 0.1028], ["O", "4c", 0.0762, 0.25, 0.6143], ["O", "4c", 0.1728, 0.25, 0.9773], ["O", "4c", 0.3039, 0.25, 0.2339], ["O", "4c", 0.4556, 0.25, 0.6072], ["O", "8d", 0.0364, 0.5216, 0.3323], ["O", "8d", 0.064, 0.019, 0.8302], ["O", "8d", 0.1892, 0.0233, 0.1855], ["O", "8d", 0.212, 0.5228, 0.5191]], "relaxed_in": "r²SCAN", "starting_structure": "a calculated one from the Materials Project"}, "values": {"filled_shells": {"Ba 5p": {"electrons_per_atom": 5.9, "centre_eV": -10.59, "lower_mark_eV": -11.1, "upper_mark_eV": -9.2}, "I 5p": {"electrons_per_atom": 1.4, "centre_eV": -5.5, "lower_mark_eV": -6.0, "upper_mark_eV": -5.2}, "O 2p": {"electrons_per_atom": 5.2, "centre_eV": -1.89, "lower_mark_eV": -5.5, "upper_mark_eV": -0.3}}, "shares_within_0.3_eV_of_the_valence_band_top_percent": {"O 2p": 96, "Ba 5d": 2, "the rest": 2}, "shares_within_0.3_eV_of_the_conduction_band_bottom_percent": {"O 2p": 49, "Ba 5d": 7, "the rest": 45}, "shares_of_the_highest_filled_state_percent": {"O 2p": 98, "Ba 5d": 1, "the rest": 1}, "shares_of_the_lowest_empty_state_percent": {"O 2p": 43, "Ba 5d": 4, "the rest": 53}}, "ground_state": {"method": "r²SCAN", "program": "our DFT code", "energy_above_hull_meV_per_atom": 0, "magnetic_order": "none"}, "notes_on_the_results": {"notes": ["The highest energy at which Ba 5p holds most of the states is −9.83 eV, with no empty range between that and the next filled states.", "The rest of the states lies in shells that aren't named, such as most elements' outer s, or in no orbital, as between the atoms. At the conduction-band bottom it is so large that the named shells are a poor description. Most metals' empty p shells aren't projected on, so their neighbours' counts and shares take in part of that weight."]}, "run_times": {"this_property": ["Our DFT code, r²SCAN single point with density of states, 2 runs (76 atoms, 45 k-points, 180-point k-mesh for the density of states): 15 to 16 min each on 16 vCPUs (Intel Xeon).", "Of these, the runs added for the analysis of the shells (methods run: r²SCAN) used 4.2 vCPU-hours.", "Of these, the runs added for the analysis of the band edges (methods run: r²SCAN) used 4.0 vCPU-hours.", "A calculation may also rest on runs that weren't added for it."]}}